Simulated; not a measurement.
{"fragment": "CH3CH2C", "formula": "C3H5", "face": "RuAl(100)", "about": "Part of a network of reactions for the thermal atomic layer deposition of RuAl on itself. The slab was cut from the crystal at rev-vdW-DF2's lattice (a = 2.993 Å), and is 8.8 Å thick, with its lowest 57% of atoms held and Al outermost. In rev-vdW-DF2 it had the lowest surface energy of 8 endings of 5 low-index faces that aren't polar, each in its smallest cell, at chemical potentials midway between those of the film's equilibria with its two neighbouring solids. In rev-vdW-DF2's tests of this slab with Cl, CO and an adatom, a finer k-mesh than the energies' moved an energy of adsorption by up to 0.02 eV (0.9%), a wider cell (where the site was the same) by 0.02 eV (0.9%), and more held layers by 0.02 eV (1.2%), where the percentages are of those energies' mean size.", "method": "Plane-wave PAW DFT. rev-vdW-DF2 made the structures and vibrations, from starts that learned potentials proposed, and r²SCAN+rVV10, optB88-vdW and RPBE are single points on those structures. optB88-vdW is close kin to rev-vdW-DF2, so their agreement shows little, and RPBE has no dispersion, so it binds large fragments too weakly. A star marks what is adsorbed. Each fragment is alone in its cell on a clean face, where a film that grows is crowded and rough. Energies are electronic, with no zero-point energy unless they say so. The slab is Al48Ru36, with its lowest 48 atoms held, in a cell of 1.07 nm² by 27.5 Å, with a dipole correction. Its k-mesh is 2×2 shifted for structures and 3×3 for energies, which are extrapolated from a Gaussian smearing of 0.2 eV. Each energy had a search for lower electronic states. rev-vdW-DF2's also tested for a magnet, and the other methods have spin only where it found one. Free molecules and solids were relaxed in rev-vdW-DF2 too, in cells and meshes of their own, and each method has one cutoff for them and the slab. Atoms count as bonded within 1.22 times the sum of their covalent radii plus 0.1 Å, and hollows of different stacking aren't told apart. Wavenumbers are with the slab held still, so by the reduced mass the stretch of a bond to one of its atoms is too low, by up to about half where that atom is much the lighter.", "search": "The learned potential PET-MAD relaxed 112 starts, which were made by docking it at random sites. It then tried 64 changes to the lowest. Another learned potential relaxed 144 more starts. DFT relaxed 5 of the proposed structures.", "known_errors": ["Against 9 binding energies of H, O and small molecules on Ru, Rh and Ir, derived from measurements, the mean absolute error was 0.33 eV (29% of the mean size) in rev-vdW-DF2, 0.49 (43%) in r²SCAN+rVV10, 0.33 (29%) in optB88-vdW and 0.29 (25%) in RPBE. In rev-vdW-DF2, all of them were too strong. RPBE's error is mostly that of NH₃ and two alkanes, which it binds too weakly or not at all. In rev-vdW-DF2, 7 differences between them of over 0.2 eV (0.61 on average) were 25% off, and 100% had the right sign. So rev-vdW-DF2 missed our pass mark (0.2 eV and 25%, with differences under 50% off and 85% right in sign). Trends between faces are barely tested. No measured case had a halogen, a precursor or a large ligand, or was on Mo or a compound.", "A random 75 early fragments were searched again, about three times as hard and from another seed. In rev-vdW-DF2 that found a state over 0.1 eV lower (3% of a mean formation energy) in 6 of them, by at most 0.8 eV. The larger ones among them had had about 50 to 65 starts on PET-MAD, where later ones have 112."], "first_starts_that_became_something_else_on_PET-MAD": {"CH3CHCH*": 1}, "formation_energy_eV": {"reaction": "3 CH4(g) → CH3CH2C* + 3.5 H2(g)", "rev-vdW-DF2": 3.22, "r²SCAN+rVV10": 3.68, "optB88-vdW": 3.17, "RPBE": 4.06, "range": "0.89 eV, 25% of their mean size (0.51 eV without RPBE)", "signs": "agree"}, "in_rev-vdW-DF2": {"bonded": "C to 2 Al and 1 Ru", "bonds_to_the_slab_Å": {"C1–Al(s)": [1.96, 1.96], "C1–Ru(s)": [2.45]}, "own_bonds_Å": {"C1–C2": 1.5, "C2–H3": 1.13, "C2–H4": 1.13, "C2–C5": 1.53, "C5–H6": 1.1, "C5–H7": 1.1, "C5–H8": 1.1}, "bader_charge_e": -1.74, "bader_charges_e": {"C1": -1.57, "C2": 0.03, "H3": -0.1, "H4": -0.11, "C5": 0.03, "H6": -0.01, "H7": -0.0, "H8": -0.0}, "work_function_eV": {"clean": 3.36, "with_it": 3.52}, "d_band_centre_of_the_bonded_atoms_when_clean_eV": -1.24, "largest_move_of_a_slab_atom_Å": 0.18, "wavenumbers_cm-1": "51 81 169 171 261 292 483 493 787 910 1027 1030 1083 1250 1274 1341 1356 1427 1438 2553 2579 2931 3002 3007", "poses_and_their_eV_above_it_on_the_structures_mesh": [["C to 2 Al and 1 Ru", 0.0], ["C to 2 Al and 1 Ru", 0.07], ["C to 2 Al", 0.08]], "structure_Å": "C1 0.00 0.00 1.10; C2 -0.84 0.55 2.22; H3 -0.94 1.67 2.20; H4 -1.92 0.21 2.18; C5 -0.30 0.17 3.60; H6 -0.93 0.58 4.41; H7 0.72 0.55 3.72; H8 -0.26 -0.93 3.70; Ru(s) -0.47 0.32 -1.29; Al(s) -0.03 -1.73 0.17; Al(s) 1.59 0.70 0.17"}, "run_times": ["a search for a fragment's poses with the learned potential PET-MAD (92 atoms): 686 s on 16 vCPUs (AMD EPYC).", "relaxations with a learned potential, and not DFT (92 atoms): 24 s on one shared H100.", "rev-vdW-DF2 relaxation of a slab, 6 runs (84 to 92 atoms): 28 to 166 s each on 16 vCPUs (AMD EPYC).", "rev-vdW-DF2 single point on a slab, with a search for lower electronic states, 3 runs (84 to 92 atoms): 16 to 225 s each on 16 vCPUs (AMD EPYC).", "r²SCAN+rVV10 single point on a slab, with a search for lower electronic states, 2 runs (84 to 92 atoms): 105 to 167 s each on 16 vCPUs (AMD EPYC).", "optB88-vdW single point on a slab, with a search for lower electronic states, 2 runs (84 to 92 atoms): 30 to 52 s each on 16 vCPUs (AMD EPYC).", "RPBE single point on a slab, with a search for lower electronic states, 2 runs (84 to 92 atoms): 25 to 44 s each on 16 vCPUs (AMD EPYC).", "rev-vdW-DF2 force constants of an adsorbate by finite differences in the DFT code, 2 runs (92 atoms): 389 to 439 s each on 16 vCPUs (AMD EPYC)."]}